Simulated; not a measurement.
{"formula": "Li(O2)4", "space_group": "R-3m", "property": "optical response and colour of a metal", "method": {"name": "r²SCAN", "program": "dft", "known_error": "In our tests on 21 metals, its reflectance near 633 nm missed the measured one by 4 percentage points in the median, but by 19 to 28 in copper, TiN and AuAl₂, and in an earlier test by 38 in VN."}, "notes": ["The spectrum is that of independent particles, without local fields or spin–orbit coupling. The free electrons' damping isn't calculated, but taken as 0.1 eV. The transitions between bands are smeared by 0.1 eV, and their lifetimes, which would smooth peaks and dips, are left out.", "A reflectance is a flat surface's at normal incidence, and the colour is that of its mirror reflection in daylight. They and ε are means over polarisations. The film is free-standing and has that mean ε, and the sunlight is AM1.5G. The sphere is far smaller than the wavelength, and a value for a range is a mean over photon energy. The dip is the lowest clear local minimum from 390 to 750 nm, and its place is only rough.", "These are the figures of the magnetic order that is given, and can change much with that order. The plasma energy and colour can be far off if the moments are false.", "The remaining notes are on the crystal's structure and ground state.", "r²SCAN can give a metal moments that are too large, or that the real one lacks, and can choose the wrong order."], "caution": "Some of these results are doubtful; see the notes after them.", "values": {"unscreened_plasma_energy_of_free_electrons_eV": null, "polarisation_of_plasmon_and_onset": "none, as they are those of the mean ε", "lowest_plasmon_eV": null, "interband_onset_eV": null, "reflectance_percent": {"450 nm": 11, "550 nm": 6, "633 nm": 3, "650 nm": 3}, "permittivity_at_633_nm": {"ε1": 1.9, "ε2": 0.02}, "dip_in_reflectance": {"wavelength_nm": 640, "reflectance_percent": 3}, "interband_ε2": {"0.5 eV": 14, "0.75 eV": 7.7, "1 eV": 3.3, "1.25 eV": 0.83, "1.5 eV": 0.09, "2 eV": 0.01, "3 eV": 1.9, "5 eV": 0.0}, "colour_CIELAB": {"L*": 29, "a*": -3, "b*": -18, "C*": 18}, "sunlight_absorbed_by_an_opaque_piece_percent": 72, "daylight_through_a_10_nm_film_percent": 95, "width_of_hyperbolic_range_eV": 0.56, "absorption_of_a_small_sphere_in_water_um2_per_um3": {"400 to 700 nm": 7.5, "700 to 1350 nm": 18}, "mean_interband_ε2_from_800_to_2500_nm": 4.6}, "structure": {"cell": {"a": 5.764, "c": 11.387}, "sites": [["Li", "3a", 0, 0, 0], ["O", "6c", 0, 0, 0.4472], ["O", "18h", 0.1661, 0.8339, 0.7789]], "relaxed_in": "r²SCAN", "starting_structure": "a calculated one from the Materials Project"}, "ground_state": {"method": "r²SCAN", "program": "dft", "energy_above_hull_meV_per_atom": 56, "magnetic_order": "ferrimagnetic", "kind_of_order_is_decided_in_this_method": false}, "notes_on_the_results": {"notes": ["In this method it is a semimetal, whose few free carriers depend on how the Fermi level is smeared. Their plasma energy comes out about 0.4 eV (0.5 across c and 0.0 along c), which is too rough to count as a value, and the plasmon gets none either.", "Up to 8 eV, the mean ε₂ of the transitions between bands has local peaks of 2.2 at 2.9 eV, 10 at 6.9 eV and 5.3 at 7.7 eV. It is already over 1 at 0.3 eV, the lowest energy that is looked at, so no onset is given. But it falls under 1 higher up. Counting only energies below 5 eV, it stays there longest from 3.66 eV, and that stretch ends at 6.67 eV.", "At 633 nm, depending on the polarisation, it reflects 0% across c and 9% along c, a contrast of 9 points.", "Between 0.5 and 5 eV, a small sphere of it in water absorbs with its most prominent peak at 1.28 eV, where its cross-section for each volume is 94 μm² per μm³ and ε is −3.2 + 0.82i for the polarisation that absorbs most. The sphere's plasmon needs ε₁ near −3.5 and a small ε₂.", "From 1.08 eV to 1.64 eV the crystal is hyperbolic: ε₁ is negative for one polarisation and positive for another, and in both larger in size than ε₂. The loss matters least at 1.48 eV, where ε is −1.0 + 0.13i across c and 3.4 + 0.06i along c. Its lower end is set by the negative ε₁, and just beyond it ε is −4.3 + 4.5i across c. Its upper end is set by the negative ε₁, and just beyond it ε is −0.05 + 0.05i across c. The next widest such range is from 7.09 to 7.36 eV.", "The remaining notes are on the crystal's structure and ground state.", "The crystal's relaxation moved far from the starting structure.", "The crystal's relaxation began in space group C2 with 9 atoms in the primitive cell, and ended within 0.03 Å of the higher symmetry of space group R-3m.", "The magnetic order is undecided, since the lowest states are too close to rank with confidence.", "The crystal's O₂ or O₃ groups have unpaired electrons, which r²SCAN spreads into a band. The superoxides of K, Rb and Cs are really insulators (Kováčik et al., 2012, arXiv:1206.1423), and this crystal may well be one too."]}, "run_times": {"this_property": ["r²SCAN single point with independent-particle optics (9 atoms, 384 k-points, 36 empty bands, k·p interpolation between the k-points, spin-polarised): 7.1 min on 16 vCPUs (AMD EPYC)."]}}